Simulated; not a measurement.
{"formula": "V2WO6", "space_group": "P4_2/mnm", "property": "electronic permittivity and Born charges", "method": {"name": "HSE06 perturbation theory, with the ions held, on the structure from r²SCAN+U (U = 1 eV on V and 3 eV on W), in its magnetic order", "program": "dft", "known_error": "In our tests of HSE06 on 15 magnetic insulators, beside four in which it gave no value or didn't finish, the electronic permittivity was typically 6% from the measured one, and no crystal's mean error was much over 10%, except in two compounds of Eu, whose values were 20 and 51% too high."}, "notes": ["The indices and the reflectance, at normal incidence, hold well below the gap and above the vibrations, and the polarisability is by Clausius and Mossotti's relation. A single permittivity is a mean over directions, and the single index and the reflectance follow from the mean electronic permittivity. The principal indices are listed lowest first, and the birefringence is their spread.", "Tensors have x along a and y in the plane of a and b, and a Born tensor is that of the atom at its site's listed position, with a row for each direction of the field. An element's sites are numbered in the structure's order.", "The structure's stability wasn't tested in HSE06.", "The values leave out spin–orbit coupling.", "The remaining notes are on the crystal's structure and ground state.", "In our tests on oxides, the gap in r²SCAN with a U missed measured ones by 0.5 eV on average, and was about as often too wide as too narrow.", "r²SCAN+U can choose the wrong magnetic order, or give one to a crystal that really has none."], "caution": "Some of these results are doubtful; see the notes after them.", "values": {"electronic_permittivity": 6.14, "refractive_index": 2.48, "principal_refractive_indices": [2.471, 2.471, 2.489], "birefringence": 0.018, "reflectance_below_the_gap": 0.18, "electronic_polarisability_Å3_per_formula_unit": 14.5, "electronic_permittivity_tensor": [[6.11, 0, 0], [0, 6.11, 0], [0, 0, 6.2]], "born_charges_e": [{"site": "V", "mean": 3.95, "tensor": [[4.03, 0.93, 0], [0.93, 4.03, 0], [0, 0, 3.78]]}, {"site": "W", "mean": 9.18, "tensor": [[9.0, 1.11, 0], [1.11, 9.0, 0], [0, 0, 9.55]]}, {"site": "O1", "mean": -3.0, "tensor": [[-3.44, -2.18, 0], [-2.18, -3.44, 0], [0, 0, -2.11]]}, {"site": "O2", "mean": -2.77, "tensor": [[-2.54, -1.21, -0.98], [-1.21, -2.54, -0.98], [-0.39, -0.39, -3.22]]}]}, "structure": {"cell": {"a": 4.627, "c": 8.962}, "sites": [["V", "4e", 0, 0, 0.3346], ["W", "2a", 0, 0, 0], ["O", "4f", 0.2924, 0.2924, 0], ["O", "8j", 0.3025, 0.3025, 0.3408]], "relaxed_in": "r²SCAN+U (U = 1 eV on V and 3 eV on W)", "starting_structure": "a measured one from the Crystallography Open Database"}, "ground_state": {"method": "r²SCAN+U", "program": "dft", "energy_above_hull_meV_per_atom": 0, "magnetic_order": "antiferromagnetic"}, "notes_on_the_results": {"notes": ["Where the gap without exact exchange is narrow or closed, as it is here, HSE06's electronic permittivity can be far off.", "The remaining notes are on the crystal's structure and ground state.", "One compound that might be among its lowest competing phases, W₂₅O₇₃ (from the Materials Project, space group P2/c, with 196 atoms in its primitive cell), went uncalculated, so the energy above the hull may be too low."]}, "run_times": {"this_property": ["HSE06 single point (18 atoms, 75 k-points, spin-polarised): 1.9 min on 16 vCPUs (AMD EPYC).", "HSE06 DFPT permittivity and Born charges with their ground state (18 atoms, 75 k-points, spin-polarised): 24 min on 16 vCPUs (AMD EPYC).", "Together these used 7.0 vCPU-hours."]}}